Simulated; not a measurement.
{"formula": "RbAl(NH2)4", "space_group": "P4/n", "property": "Seebeck coefficient against doping and temperature", "of": {"carriers": "holes"}, "method": {"name": "Boltzmann equation at a constant relaxation time, on HSE06's bands with spin–orbit coupling, as our own script fitted them to its levels and r²SCAN's", "program": "The DFT code and BoltzTraP2 26.3.1", "known_error": "In our only tests with gaps over 1 eV in r²SCAN, on three oxides and TiCoSb, whose gaps reach 2.2 eV, it fell short of all 14 measured coefficients, typically by a third."}, "notes": ["BoltzTraP2 interpolated the bands from 94 k-points that symmetry leaves distinct, and misses further points near the edges by about 1 meV.", "Each mass is that of one parabolic band with as many holes and the same conductivity or Seebeck coefficient.", "The values without an axis are for grains of all orientations side by side.", "While one sign of carrier conducts, the coefficient depends on how the relaxation time changes with energy, and not on its length. The second set of values has scattering in proportion to the density of states, which in doped crystals missed measurements by more, nearly always falling short, and sometimes had the wrong sign.", "Doping only moves the Fermi level in the static crystal's bands, which is crude at 10²¹ per cm³. Phonon drag and polarons are left out, and whether the crystal can be so doped or so heated isn't calculated.", "The remaining notes are on the crystal's structure and ground state.", "The gap in r²SCAN+rVV10 is typically 20 to 30% too narrow, by our tests."], "caution": "Some of these results are doubtful; see the notes after them.", "values": {"net_doping_per_cm3": [1e+18, 1e+19, 1e+20, 1e+21], "seebeck_coefficient_microvolt_per_K": {"300 K": [759, 561, 362, 164], "600 K": [804, 605, 406, 205], "900 K": [820, 622, 423, 221]}, "seebeck_coefficient_with_scattering_by_density_of_states_microvolt_per_K": {"300 K": [766, 567, 369, 173], "600 K": [806, 608, 409, 207], "900 K": [821, 622, 423, 221]}, "seebeck_coefficient_by_axis_microvolt_per_K": {"a": {"300 K": [761, 563, 364, 168], "600 K": [816, 618, 419, 220], "900 K": [837, 639, 440, 239]}, "c": {"300 K": [758, 560, 362, 163], "600 K": [799, 601, 402, 200], "900 K": [814, 615, 417, 214]}}, "conductivity_over_relaxation_time_1e18_per_ohm_m_s": {"300 K": [0.0048, 0.048, 0.48, 4.6], "600 K": [0.0043, 0.043, 0.43, 4.2], "900 K": [0.0038, 0.038, 0.38, 3.6]}, "conductivity_over_relaxation_time_by_axis_1e18_per_ohm_m_s": {"a": {"300 K": [0.0018, 0.018, 0.18, 1.7], "600 K": [0.0017, 0.017, 0.17, 1.7], "900 K": [0.0016, 0.016, 0.16, 1.6]}, "c": {"300 K": [0.011, 0.11, 1.1, 10], "600 K": [0.0096, 0.096, 0.96, 9.3], "900 K": [0.0082, 0.082, 0.82, 7.8]}}, "fermi_level_below_the_valence_band_top_eV": {"300 K": [-0.18, -0.12, -0.06, 0.01], "600 K": [-0.39, -0.27, -0.15, -0.02], "900 K": [-0.62, -0.44, -0.26, -0.07]}, "conductivity_mass_in_electron_masses": {"300 K": [5.9, 5.9, 5.9, 6.1], "600 K": [6.5, 6.5, 6.5, 6.7], "900 K": [7.4, 7.4, 7.5, 7.7]}, "seebeck_mass_in_electron_masses": {"300 K": [7.8, 7.8, 7.7, 7.0], "600 K": [5.5, 5.5, 5.5, 5.0], "900 K": [4.2, 4.2, 4.2, 3.8]}, "highest_power_factor_over_relaxation_time_1e10_W_per_m_K2_s": {"300 K": 12, "600 K": 18, "900 K": 18}, "doping_at_that_power_factor_per_cm3": {"300 K": 9e+20, "600 K": 1e+21, "900 K": 1e+21}, "seebeck_coefficient_at_that_power_factor_microvolt_per_K": {"300 K": 177, "600 K": 205, "900 K": 221}, "gap_of_these_bands_eV": 4.78}, "structure": {"origin_choice": 2, "cell": {"a": 7.181, "c": 5.164}, "sites": [["Rb", "2c", 0.25, 0.25, 0.232], ["Al", "2a", 0.25, 0.75, 0], ["N", "8g", 0.0788, 0.6523, 0.2308], ["H", "8g", 0.0381, 0.4236, 0.8008], ["H", "8g", 0.0665, 0.7141, 0.4066]], "relaxed_in": "r²SCAN+rVV10", "starting_structure": "a measured one from the Crystallography Open Database"}, "ground_state": {"method": "r²SCAN+rVV10", "program": "dft", "energy_above_hull_meV_per_atom": 0, "magnetic_order": "none"}, "notes_on_the_results": {"notes": ["The holes are so heavy that they may hop rather than move in bands, which the calculation assumes.", "The bands are r²SCAN's, corrected by a fit to HSE06's own levels at 54 k-points. Near the edges the fit misses a point that is left out of it by about 1 meV, on average.", "The bands have a gap of 4.78 eV, against a gap of 3.90 eV in r²SCAN with spin–orbit coupling.", "Within 0.3 eV of their top, the valence bands have maxima at Γ (one valley) and at M (one valley, 0.03 eV lower). Valleys with a barrier of under 15 meV between them count as one.", "The highest power factor is sought among the dopings of 10¹⁷ to 10²¹ per cm³ that give the coefficient the carriers' own sign, and leave the Fermi level within 0.5 eV of the gap. At 600 and 900 K it is still rising at one of those limits.", "The remaining notes are on the crystal's structure and ground state.", "Its volume ends 10% smaller than in the measured structure from which it began. The calculation leaves out thermal and zero-point expansion."]}, "run_times": {"this_property": ["r²SCAN single point (28 atoms, 48 k-points): 7 s on 4 vCPUs (AMD EPYC).", "r²SCAN single point (28 atoms, 144 k-points): 6 s on 16 vCPUs (AMD EPYC).", "r²SCAN single point with band energies (28 atoms, 48 k-points, bands at 58 k-points): 8 s on 16 vCPUs (AMD EPYC).", "r²SCAN single point with band energies (28 atoms, 48 k-points, bands at 8 k-points): 8 s on 4 vCPUs (AMD EPYC).", "r²SCAN+SOC single point with band energies, 4 runs (28 atoms, 48 k-points): from 9 s (bands at 7 k-points) to 19 s (bands at 71 k-points) on 16 vCPUs (AMD EPYC), summing to 55 s.", "Gaussian-process model of a hybrid's correction to the bands, 3 runs: 1 s each on 4 vCPUs (Intel Xeon), summing to 3 s.", "HSE06+SOC single point with band energies, 2 runs (28 atoms, 16 k-points, light settings): 62 s (bands at 27 k-points) and 74 s (bands at 20 k-points) on 16 vCPUs (AMD EPYC).", "BoltzTraP2, band interpolation and Boltzmann transport (28 atoms, 9 bands, 94 irreducible k-points): 4 s on 4 vCPUs (Intel Xeon).", "BoltzTraP2, band interpolation and search for valleys (28 atoms, 9 bands, 94 irreducible k-points): 2 s on 4 vCPUs (Intel Xeon).", "Together these used 56 vCPU-minutes."]}}